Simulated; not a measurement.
{"formula": "Bi2O2Te", "space_group": "I4/mmm", "property": "Seebeck coefficient against doping and temperature", "of": {"carriers": "electrons"}, "method": {"name": "Boltzmann equation at a constant relaxation time, on HSE06's bands with spin–orbit coupling, as our own script fitted them to its levels and r²SCAN's", "program": "The DFT code and BoltzTraP2 26.3.1", "known_error": "In our tests on five undoped semimetals at 300 K, it had the wrong sign in two, and missed the measured coefficients by 8 to 79 μV/K, while it gave another, Fe₂VAl, a false gap of about 1 eV. In our tests on 16 doped crystals with gaps under 1 eV in r²SCAN, it missed 66 measured coefficients by 20 μV/K in the median, and nine in ten by under 70."}, "notes": ["BoltzTraP2 interpolated the bands from 321 k-points that symmetry leaves distinct, and misses further points near the edges by about 1 meV.", "The undoped values hang on the gap, and the coefficient above all on the assumption that electrons and holes have the same relaxation time.", "Each mass is that of one parabolic band with as many electrons and the same conductivity or Seebeck coefficient. Those are of the electrons alone, and count the undoped crystal's own among them.", "The values without an axis are for grains of all orientations side by side.", "While one sign of carrier conducts, the coefficient depends on how the relaxation time changes with energy, and not on its length. The second set of values has scattering in proportion to the density of states, which in doped crystals missed measurements by more, nearly always falling short, and sometimes had the wrong sign.", "Doping only moves the Fermi level in the static crystal's bands, which is crude at 10²¹ per cm³. Phonon drag and polarons are left out, and whether the crystal can be so doped or so heated isn't calculated.", "The remaining notes are on the crystal's structure and ground state.", "Without spin–orbit coupling, the gap in r²SCAN of a compound of Pb, Bi or Po can be far wider than the real one, as it is in PbTe and Bi₂Te₃.", "With spin–orbit coupling a gap in r²SCAN is usually too narrow, so it needn't be nearer the real one than the gap without."], "caution": "Some of these results are doubtful; see the notes after them.", "structure": {"cell": {"a": 3.989, "c": 12.79}, "sites": [["Bi", "4e", 0, 0, 0.3458], ["O", "4d", 0, 0.5, 0.25], ["Te", "2a", 0, 0, 0]], "relaxed_in": "r²SCAN", "starting_structure": "a calculated one from the Materials Project"}, "values": {"net_doping_per_cm3": [1e+18, 1e+19, 1e+20, 1e+21], "seebeck_coefficient_microvolt_per_K": {"300 K": [-19, -108, -63, null], "600 K": [-16, -42, -108, null], "900 K": [-23, -34, -104, null]}, "seebeck_coefficient_with_scattering_by_density_of_states_microvolt_per_K": {"300 K": [-136, -117, -25, null], "600 K": [-101, -100, -57, null], "900 K": [-84, -84, -72, null]}, "seebeck_coefficient_by_axis_microvolt_per_K": {"a": {"300 K": [18, -93, -64, null], "600 K": [14, -16, -109, null], "900 K": [2, -10, -97, null]}, "c": {"300 K": [-203, -165, -57, null], "600 K": [-185, -176, -106, null], "900 K": [-179, -175, -135, null]}}, "conductivity_over_relaxation_time_1e18_per_ohm_m_s": {"300 K": [1.6, 2.2, 14, null], "600 K": [6.2, 6.4, 14, null], "900 K": [12, 12, 17, null]}, "conductivity_over_relaxation_time_by_axis_1e18_per_ohm_m_s": {"a": {"300 K": [2.0, 2.6, 17, null], "600 K": [7.9, 8.1, 17, null], "900 K": [16, 16, 21, null]}, "c": {"300 K": [0.83, 1.4, 9.6, null], "600 K": [2.8, 3.2, 9.1, null], "900 K": [5.0, 5.3, 9.3, null]}}, "undoped_seebeck_coefficient_microvolt_per_K": {"300 K": -3, "600 K": -13, "900 K": -21}, "undoped_seebeck_coefficient_with_scattering_by_density_of_states_microvolt_per_K": {"300 K": -136, "600 K": -101, "900 K": -84}, "undoped_seebeck_coefficient_by_axis_microvolt_per_K": {"a": {"300 K": 36, "600 K": 17, "900 K": 4}, "c": {"300 K": -207, "600 K": -186, "900 K": -179}}, "undoped_conductivity_over_relaxation_time_1e18_per_ohm_m_s": {"300 K": 1.6, "600 K": 6.2, "900 K": 12}, "undoped_conductivity_over_relaxation_time_by_axis_1e18_per_ohm_m_s": {"a": {"300 K": 2.0, "600 K": 7.9, "900 K": 16}, "c": {"300 K": 0.78, "600 K": 2.8, "900 K": 5.0}}, "undoped_carriers_of_each_sign_per_cm3": {"300 K": 6.5e+18, "600 K": 2.7e+19, "900 K": 5.8e+19}, "fermi_level_above_the_conduction_band_bottom_eV": {"300 K": [0.02, 0.04, 0.18, null], "600 K": [0.04, 0.06, 0.16, null], "900 K": [0.07, 0.07, 0.15, null]}, "conductivity_mass_in_electron_masses": {"300 K": [0.18, 0.18, 0.2, null], "600 K": [0.19, 0.19, 0.2, null], "900 K": [0.21, 0.21, 0.22, null]}, "seebeck_mass_in_electron_masses": {"300 K": [0.41, 0.41, 0.46, null], "600 K": [0.45, 0.45, 0.49, null], "900 K": [0.49, 0.49, 0.52, null]}, "highest_power_factor_over_relaxation_time_1e10_W_per_m_K2_s": {"300 K": 5.8, "600 K": 19, "900 K": 34}, "doping_at_that_power_factor_per_cm3": {"300 K": 4e+19, "600 K": 2e+20, "900 K": 4e+20}, "seebeck_coefficient_at_that_power_factor_microvolt_per_K": {"300 K": -92, "600 K": -87, "900 K": -92}, "with_a_coefficient_of_at_least_100_microvolt_per_K": {"highest_power_factor_over_relaxation_time_1e10_W_per_m_K2_s": {"300 K": 5.8, "600 K": 19, "900 K": 33}, "doping_at_that_power_factor_per_cm3": {"300 K": 4e+19, "600 K": 1e+20, "900 K": 3e+20}, "seebeck_coefficient_at_that_power_factor_microvolt_per_K": {"300 K": -100, "600 K": -100, "900 K": -100}}, "gap_of_these_bands_eV": 0.05}, "ground_state": {"method": "r²SCAN", "program": "dft", "energy_above_hull_meV_per_atom": 0, "magnetic_order": "none"}, "notes_on_the_results": {"notes": ["The bands are r²SCAN's, corrected by a fit to HSE06's own levels at 53 k-points. Near the edges the fit misses a point that is left out of it by about 1 meV, on average.", "The bands have a gap of 0.05 eV, against an overlap of 0.08 eV in r²SCAN with spin–orbit coupling. A narrow gap or an overlap can change much with the method, and these results with it.", "Within 0.3 eV of their bottom, the conduction bands have minima at the zone-boundary point k = (0.5, 0.5, 0) (2 valleys), at Γ (one valley, 0.02 eV higher) and at the zone-boundary point k = (0, 0, 1) (one valley, 0.20 eV higher). Here k is in the reciprocal axes of the conventional cell. Valleys with a barrier of under 15 meV between them count as one.", "The undoped crystal's own electrons and holes change the coefficient by 10 μV/K or more up to 10¹⁹ per cm³ at 300 K, up to 10²⁰ at 600 K and up to 10²⁰ at 900 K, and the second set's often at heavier doping and lower temperature too. Those values hang on the gap, and on giving electrons and holes the same relaxation time.", "A null Seebeck coefficient at one doping is where the Fermi level would lie over 0.5 eV beyond the gap, which wasn't calculated.", "The highest power factor is sought among the dopings of 10¹⁷ to 10²¹ per cm³ that give the coefficient the carriers' own sign, and leave the Fermi level within 0.5 eV of the gap. At 300, 600 and 900 K its coefficient is under 100 μV/K in size, so the carriers' own conduction of heat would leave a poor thermoelectric."]}, "run_times": {"this_property": ["r²SCAN+SOC single point with band energies, 2 runs (5 atoms, 200 k-points): 22 s (bands at 48 k-points) and 22 s (bands at 12 k-points) on 4 vCPUs (AMD EPYC).", "r²SCAN+SOC single point with band energies, 4 runs (5 atoms, 200 k-points): from 14 s (bands at 85 k-points) to 31 s (bands at 118 k-points) on 16 vCPUs, summing to 82 s.", "Gaussian-process model of a hybrid's correction to the bands, 3 runs: 1 s each on 4 vCPUs (Intel Xeon), summing to 3 s.", "HSE06+SOC single point with band energies, 2 runs (5 atoms, 75 k-points, light settings): 3.7 min (bands at 18 k-points) and 5.7 min (bands at 23 k-points) on 16 vCPUs (AMD EPYC).", "BoltzTraP2, band interpolation and Boltzmann transport (5 atoms, 3 bands, 321 irreducible k-points): 13 s on 4 vCPUs (Intel Xeon).", "BoltzTraP2, band interpolation and search for valleys (5 atoms, 3 bands, 321 irreducible k-points): 12 s on 4 vCPUs (Intel Xeon).", "Together these used 2.9 vCPU-hours."]}}